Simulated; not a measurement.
{"formula": "Sr5Ga6O14", "space_group": "P2_1/c", "property": "effective masses", "method": {"name": "r²SCAN without spin–orbit coupling or phonons, as the bare bands' conductivity masses, averaged over each edge's carriers at 300 K", "program": "The DFT code and BoltzTraP2 26.3.1"}, "notes": ["A carrier's mass is the harmonic mean over directions.", "The distance to the next band is the least at one k-point, among the states within 0.1 eV of the edge.", "Coordinates of k are in the reciprocal axes of the conventional cell.", "The remaining notes are on the crystal's structure and ground state.", "The measured crystal that matches it was made under high pressure, and may be only metastable at normal pressure.", "The gap in r²SCAN is typically 20 to 30% too narrow, by our tests."], "caution": "Some of these results are doubtful; see the notes after them.", "structure": {"cell": {"a": 8.155, "b": 8.191, "c": 10.895, "beta": 92.34}, "sites": [["Sr", "2a", 0, 0, 0], ["Sr", "4e", 0.1594, 0.09, 0.469], ["Sr", "4e", 0.4083, 0.7477, 0.0026], ["Ga", "4e", 0.1043, 0.7286, 0.7394], ["Ga", "4e", 0.2688, 0.0862, 0.753], ["Ga", "4e", 0.3867, 0.0597, 0.2122], ["O", "4e", 0.1015, 0.1816, 0.8378], ["O", "4e", 0.1058, 0.7208, 0.9056], ["O", "4e", 0.1631, 0.5774, 0.1618], ["O", "4e", 0.228, 0.5819, 0.6514], ["O", "4e", 0.3369, 0.2381, 0.6387], ["O", "4e", 0.4133, 0.0586, 0.3772], ["O", "4e", 0.4243, 0.0104, 0.8654]], "relaxed_in": "r²SCAN", "starting_structure": "a measured one from the Crystallography Open Database"}, "values": {"electron_mass_mₑ": 0.38, "electron_masses_by_direction_mₑ": {"along b": 0.37, "at 2° from the normal to the bc plane": 0.37, "at 2° from c": 0.4}, "electron_density_of_states_mass_mₑ": 0.37, "effective_density_of_conduction_states_at_300_K_per_cm3": 5.7e+18, "conduction_bottom_at": "Γ", "distance_to_the_next_conduction_band_eV": 1.31, "hole_mass_mₑ": 13, "hole_masses_by_direction_mₑ": {"at 24° from a": 10, "along b": 15, "at 24° from the normal to the ab plane": 15}, "hole_density_of_states_mass_mₑ": 13, "effective_density_of_valence_states_at_300_K_per_cm3": 1.1e+21, "valence_top_at": "zone-boundary point k = (0.5, 0, 0)", "distance_to_the_next_valence_band_eV": 0.0}, "ground_state": {"method": "r²SCAN", "program": "dft", "energy_above_hull_meV_per_atom": 4, "magnetic_order": "none"}, "notes_on_the_results": {"on_the_method": {"known_error": "We have no test on bands as narrow as its holes', whose masses depend strongly on the functional, and whose real carriers often hop as small polarons, while in our tests the electrons' masses of 12 semiconductors were 8% off HSE06's."}}, "run_times": {"this_property": ["r²SCAN single point with band energies, 7 runs (50 atoms, 18 k-points): from 15 s (bands at 1 k-point) to 4.5 min (bands at 320 k-points) on 16 vCPUs, summing to 17 min.", "BoltzTraP2, band interpolation and Boltzmann transport (50 atoms, 15 bands, 429 irreducible k-points): 12 s on 4 vCPUs (Intel Xeon).", "Together these used 4.5 vCPU-hours."]}}